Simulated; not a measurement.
{"formula": "La3Rh4Si4", "space_group": "Immm", "property": "electric field gradients and quadrupole couplings", "method": {"name": "r²SCAN", "program": "dft", "known_error": "In our tests on 74 crystals, 83 quadrupole couplings of various elements lay typically 10% from the measured ones, and within 25% four times in five, though small ones can be far off."}, "notes": ["The gradients are for atoms at rest. Vzz is the tensor's principal value of largest size. A coupling is the size of eQVzz/h, for the isotope's tabulated quadrupole moment Q (Stone, IAEA, INDC(NDS)-0833, 2021). A site's number counts its element's sites in the structure's order."], "caution": "Some of these results are doubtful; see the notes after them.", "structure": {"cell": {"a": 4.147, "b": 4.194, "c": 24.775}, "sites": [["La", "2a", 0, 0, 0], ["La", "4j", 0.5, 0, 0.1442], ["Rh", "4i", 0, 0, 0.2494], ["Rh", "4j", 0.5, 0, 0.399], ["Si", "4i", 0, 0, 0.4515], ["Si", "4j", 0.5, 0, 0.2996]], "relaxed_in": "r²SCAN", "starting_structure": "a calculated one, made by putting other elements into a structure from the Materials Project or the Crystallography Open Database and relaxing it with the learned potential PET-OMat"}, "values": {"sites": {"La1": {"Vzz_1e21_V_per_m2": -4.87, "asymmetry": 0.96, "Vzz_axis": "along b", "isotope": "139La", "quadrupole_coupling_size_MHz": 24.3, "highest_NQR_line_MHz": 4.68}, "La2": {"Vzz_1e21_V_per_m2": -6.96, "asymmetry": 0.9, "Vzz_axis": "along b", "isotope": "139La", "quadrupole_coupling_size_MHz": 34.7, "highest_NQR_line_MHz": 6.78}, "Rh1": {"Vzz_1e21_V_per_m2": 2.52, "asymmetry": 0.22}, "Rh2": {"Vzz_1e21_V_per_m2": 15.7, "asymmetry": 0.21}, "Si1": {"Vzz_1e21_V_per_m2": -1.17, "asymmetry": 0.46}, "Si2": {"Vzz_1e21_V_per_m2": -1.95, "asymmetry": 0.12}}}, "ground_state": {"method": "r²SCAN", "program": "dft", "energy_above_hull_meV_per_atom": 12, "magnetic_order": "none"}, "notes_on_the_results": {"notes": ["At Rh1, Rh2, Si1 and Si2, a coarser mesh of k-points may change the gradient by up to a quarter, or by 0.04 × 10²¹ V/m² where it is small.", "Where the asymmetry is near 1, Vzz's sign and axis say little."]}, "run_times": {"this_property": ["r²SCAN single point with electric field gradients (11 atoms, 880 k-points): 15 s on 16 vCPUs (AMD EPYC).", "r²SCAN single point with electric field gradients (11 atoms, 400 k-points): 26 s on 4 vCPUs (AMD EPYC).", "Together these used 5.7 vCPU-minutes."]}}